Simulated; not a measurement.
{"formula": "Sc6SiSe5", "space_group": "C2/m", "property": "optical response and colour of a metal", "method": {"name": "r²SCAN", "program": "dft", "known_error": "In our tests on 21 metals, its reflectance near 633 nm missed the measured one by 4 percentage points in the median, but by 19 to 28 in copper, TiN and AuAl₂, and in an earlier test by 38 in VN."}, "notes": ["The spectrum is that of independent particles, without local fields or spin–orbit coupling. The free electrons' damping isn't calculated, but taken as 0.1 eV. The transitions between bands are smeared by 0.1 eV, and their lifetimes, which would smooth peaks and dips, are left out.", "A reflectance is a flat surface's at normal incidence, and the colour is that of its mirror reflection in daylight. They and ε are means over polarisations. The film is free-standing and has that mean ε, and the sunlight is AM1.5G. The sphere is far smaller than the wavelength, and a value for a range is a mean over photon energy. The dip is the lowest clear local minimum from 390 to 750 nm, and its place is only rough.", "The lowest plasmon is taken as the first energy at which ε₁ rises through zero with an ε₂ under 2, or under 5 if that zero is sharp. The strongest peak of energy loss can lie far higher. Over 8 eV ε₁ often grazes zero, so the plasmon can be many eV wide, and another zero could have counted. Its energy hasn't been tested against measurement."], "values": {"unscreened_plasma_energy_of_free_electrons_eV": 3.68, "least_unscreened_plasma_energy_over_polarisations_eV": 3.37, "polarisation_of_plasmon_and_onset": "in the direction in which the crystal conducts best", "lowest_plasmon_eV": 18.25, "interband_onset_eV": null, "reflectance_percent": {"450 nm": 28, "550 nm": 27, "633 nm": 21, "650 nm": 21}, "permittivity_at_633_nm": {"ε1": 3.0, "ε2": 4.3}, "dip_in_reflectance": {"wavelength_nm": 630, "reflectance_percent": 21}, "interband_ε2": {"0.5 eV": 56, "0.75 eV": 26, "1 eV": 8.8, "1.25 eV": 4.9, "1.5 eV": 3.6, "2 eV": 4.1, "3 eV": 6.2, "5 eV": 7.6}, "colour_CIELAB": {"L*": 58, "a*": -7, "b*": -4, "C*": 8}, "sunlight_absorbed_by_an_opaque_piece_percent": 55, "daylight_through_a_10_nm_film_percent": 57, "width_of_hyperbolic_range_eV": 0.0, "absorption_of_a_small_sphere_in_water_um2_per_um3": {"400 to 700 nm": 17, "700 to 1350 nm": 19}, "mean_interband_ε2_from_800_to_2500_nm": 17}, "structure": {"cell": {"a": 6.697, "b": 11.611, "c": 6.709, "beta": 109.38}, "sites": [["Sc", "4i", 0.236, 0, 0.7616], ["Sc", "8j", 0.2371, 0.1576, 0.2388], ["Si", "2a", 0, 0, 0], ["Se", "2d", 0, 0.5, 0.5], ["Se", "4g", 0, 0.3337, 0], ["Se", "4h", 0, 0.1707, 0.5]], "relaxed_in": "r²SCAN", "starting_structure": "a calculated one from the Alexandria database"}, "ground_state": {"method": "r²SCAN", "program": "dft", "energy_above_hull_meV_per_atom": 0, "magnetic_order": "none"}, "notes_on_the_results": {"notes": ["The free electrons' plasma energy is 3.68 eV (4.0 at 54° from a, 3.7 along b and 3.4 at 34° from c). The plasmon is given for light polarised in the direction in which the crystal conducts best. That polarisation's ε₁ first rises through zero at 1.61 eV, but with an ε₂ of 4.1 that is too damped to count as a plasmon. With such a loss a zero counts only if its width is under a fifth of its energy, and this one's width is 0.59 eV. The lowest zero that is sharp, or has little loss, is the plasmon at 18.25 eV.", "Up to 8 eV, the mean ε₂ of the transitions between bands has local peaks of 58 at 0.5 eV, 6.5 at 2.4 eV and 8.6 at 4.7 eV. For light polarised in the direction in which the crystal conducts best, the ε₂ of the transitions between bands is already over 1 at 0.3 eV, the lowest energy that is looked at, so no onset is given. A clear window, in which it stays under 1 just above the plasmon, is looked for only where the plasmon lies under 5 eV.", "Between 0.5 and 5 eV, a small sphere of it in water absorbs with its most prominent peak at 1.48 eV, where its cross-section for each volume is 38 μm² per μm³ and ε is −3.3 + 3.8i for the polarisation that absorbs most. The sphere's plasmon needs ε₁ near −3.5 and a small ε₂.", "From 7.37 eV to 7.72 eV, ε₁ is negative for one polarisation and positive for another, and that is the widest of several such stretches. But to count as hyperbolic it has to be larger in size than ε₂ in both, and no such range is 0.05 eV wide. Within that stretch it comes nearest at 7.65 eV, where ε is −0.27 + 6.1i at 11° from c and 0.28 + 6.3i at 31° from a."]}, "run_times": {"this_property": ["r²SCAN single point with independent-particle optics (12 atoms, 294 k-points, 101 empty bands): 36 min on 16 vCPUs (AMD EPYC)."]}}